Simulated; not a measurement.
{"formula": "Ba4Bi2O", "space_group": "I4/mmm", "property": "electric field gradients and quadrupole couplings", "method": {"name": "r²SCAN+rVV10", "program": "dft", "known_error": "In our tests on 74 crystals, 83 quadrupole couplings of various elements lay typically 10% from the measured ones, and within 25% four times in five, though small ones can be far off."}, "notes": ["The gradients are for atoms at rest. Vzz is the tensor's principal value of largest size. A coupling is the size of eQVzz/h, for the isotope's tabulated quadrupole moment Q (Stone, IAEA, INDC(NDS)-0833, 2021, and for Bi arXiv:2503.19488). A site's number counts its element's sites in the structure's order. The gradients are calculated with harder PAW data than usual, which can change the gradients at elements other than Bi by about a tenth.", "Spin–orbit coupling is left out, which can move the gradients at and beside Bi. In our tests it moved some heavy elements' by next to nothing, and Bi's in Bi₂Se₃ by over half.", "The remaining notes are on the crystal's structure and ground state.", "The ground state's two gaps alone don't show whether spin–orbit coupling has inverted the bands.", "Without spin–orbit coupling, the gap in r²SCAN+rVV10 of a compound of Pb, Bi or Po can be far wider than the real one, as it is in PbTe and Bi₂Te₃.", "With spin–orbit coupling a gap in r²SCAN+rVV10 is usually too narrow, unless the bands are inverted, so it needn't be nearer the real one than the gap without."], "structure": {"cell": {"a": 5.285, "c": 18.475}, "sites": [["Ba", "4c", 0, 0.5, 0], ["Ba", "4e", 0, 0, 0.1693], ["Bi", "4e", 0, 0, 0.3615], ["O", "2a", 0, 0, 0]], "relaxed_in": "r²SCAN+rVV10", "starting_structure": "a calculated one from the Open Quantum Materials Database"}, "values": {"sites": {"Ba1": {"Vzz_1e21_V_per_m2": -18.4, "asymmetry": 0.3, "isotope": "137Ba", "quadrupole_coupling_size_MHz": 105, "highest_NQR_line_MHz": 53.1}, "Ba2": {"Vzz_1e21_V_per_m2": -0.72, "asymmetry": 0.0, "isotope": "137Ba", "quadrupole_coupling_size_MHz": 4.11, "highest_NQR_line_MHz": 2.05}, "Bi": {"Vzz_1e21_V_per_m2": -9.7, "asymmetry": 0.0, "Vzz_axis": "along c (towards a neighbouring Ba)", "isotope": "209Bi", "quadrupole_coupling_size_MHz": 99.0, "highest_NQR_line_MHz": 16.5}, "O": {"Vzz_1e21_V_per_m2": 4.96, "asymmetry": 0.0, "isotope": "17O", "quadrupole_coupling_size_MHz": 3.07, "highest_NQR_line_MHz": 0.922}}}, "ground_state": {"method": "r²SCAN+rVV10", "program": "dft", "energy_above_hull_meV_per_atom": 0, "magnetic_order": "none"}, "notes_on_the_results": {"notes": ["By Löwdin's projections, Bi's p orbital along the axis of Vzz holds 1.33 electrons, and the two across it 1.32 each on average. These counts move charge from anions to cations, so they compare only between sites with like neighbours, and to about 0.03 electron. In our tests an imbalance of under 0.2 electron followed the gradient poorly."]}, "run_times": {"this_property": ["r²SCAN+rVV10 single point with electric field gradients (7 atoms, 147 k-points, 800 eV cutoff): 41 s on 4 vCPUs (AMD EPYC).", "r²SCAN+rVV10 single point (7 atoms, 147 k-points): 15 s on 4 vCPUs (AMD EPYC).", "Together these used 3.7 vCPU-minutes."]}}